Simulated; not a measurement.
{"material": "amorphous Zr₆₇Si₃₃ oxide", "family": "amorphous high-κ oxides", "design": {"base": "Zr", "second": "Si", "second_percent": 33, "third": null, "third_percent": 0, "fourth": null, "fourth_percent": 0, "nitrogen": 0}, "nominal_atomic_percent": {"O": 66.67, "Si": 11.0, "Zr": 22.33}, "method": "One cell of this glass, which learned potentials quenched from the melt and DFT then relaxed. One cell's values scatter about the glass's. Springs kept the hot anions from pairing. So fast a quench leaves more disorder than a real glass has, and the composition may really crystallise or unmix. VASP then calculated the cells in r²SCAN+rVV10 at one k-point, without spin. A cell counts as relaxed if no force is over 0.15 eV/Å. A learned potential proposes how the ions follow a strain or a field, and directions in which it slides are pinned. That can leave one cell's modulus a fifth too high. The moduli are Voigt's averages, an upper bound. Neighbours are counted within 1.32 times the cation's usual distance to its three nearest anions, and their means are over the cations. The mean bond length averages each kind of bond's median. The formation energy is from the elements' crystals and molecules, whose runs had their own cutoff and k-meshes, with no correction. The electrons' responses are plain r²SCAN's. The spectrum is of independent electrons on a finer mesh, with the empty bands raised by HSE06's shift. Tauc's line is fitted where α is 30,000 to 200,000 per cm, and no gap is given where it ends well below the cells' lowest transitions. The index is at 633 nm, from ε∞ in a finite field, with that spectrum's dispersion.", "check_against_measurements": {"summary": "Against measurements on dense films and bulk glasses of oxides and oxynitrides, this method's mean error, and its root-mean-square error in a change, were: density 1% low and 5% (45 cases); Young's modulus 18% low and 21% (29 cases); index 1% high and 3% (34 cases); dielectric constant κ 3% low and 37% (76 cases); Tauc gap 13% low and 23% (31 cases, and 1 with no value). Over amorphous materials of all sorts, they were 1% high and 2% for 50 bond lengths, and 1% high and 13% for 53 coordination numbers. No formation energy or thermal conductivity was compared.", "properties": {"density": {"bar": "met", "least_change_taken_as_resolved": "12%"}, "Young's modulus": {"bar": "missed, with an error in a change of 21% (23% among films), against a bar of 11% and 64% for predicting no change", "least_change_taken_as_resolved": "26%"}, "refractive index": {"bar": "missed, with an error in a change of 4.1% among films, against a bar of 3.5% and 19% for predicting no change", "least_change_taken_as_resolved": "7%"}, "dielectric constant κ": {"bar": "missed, with an error in a change of 37% (45% among films), against a bar of 15% and 90% for predicting no change", "least_change_taken_as_resolved": "57%"}, "Tauc gap": {"bar": "missed, with an error in a change of 23%, against a bar of 9% and 39% for predicting no change", "least_change_taken_as_resolved": "26%"}, "mean bond length": {"bar": "missed, with an error in a change of 2.7% among films, against a bar of 2% and 22% for predicting no change", "least_change_taken_as_resolved": "4%"}, "mean coordination number": {"bar": "missed, with an error in a change of 13% (15% among films), against a bar of 10% and 69% for predicting no change", "least_change_taken_as_resolved": "17%"}}}, "known_limit": "In the comparison with measurements, five of nine films with much La or Zr had a calculated κ of 1.6 to 1.8 times the measured one, though two of LaLuO₃ had a third too little. So a rise in κ that comes from adding either may not be real.", "atoms_in_the_cell": {"O": 66, "Si": 11, "Zr": 22}, "density_g_per_cm3": 4.241, "youngs_modulus_gpa": 100.786, "mean_coordination": 5.606, "mean_bond_length_angstrom": 2.016, "formation_energy_ev_per_atom": -3.395, "static_dielectric_constant": 12.68, "refractive_index": 1.923, "tauc_gap_ev": 5.333, "bulk_modulus_gpa": 82.058, "shear_modulus_gpa": 38.905, "electronic_dielectric_constant": 3.593, "hse06_gap_between_levels_at_gamma_ev": 5.222, "failures": [], "structure_from_the_learned_potential": {"cubic_cell_side_angstrom": 10.995, "positions_angstrom": {"O": [[7.881, 4.049, 9.018], [10.01, 6.769, 0.672], [0.335, 8.389, 5.874], [4.849, 0.278, 0.121], [7.22, 1.278, 7.911], [3.702, 6.141, 6.564], [10.81, 2.149, 5.014], [2.043, 9.972, 4.168], [5.365, 7.544, 8.609], [6.316, 9.32, 10.305], [2.85, 1.919, 9.854], [9.748, 1.45, 1.522], [7.601, 10.918, 3.554], [1.43, 2.956, 7.541], [5.623, 7.28, 0.365], [3.072, 8.673, 10.753], [3.757, 1.121, 4.487], [9.368, 4.216, 0.972], [7.136, 3.3, 6.226], [3.741, 2.932, 1.185], [0.46, 8.787, 10.386], [2.073, 7.351, 4.226], [5.191, 9.917, 4.899], [2.085, 1.849, 2.682], [9.441, 5.62, 3.086], [6.479, 5.675, 6.725], [5.254, 10.528, 8.025], [3.818, 4.175, 8.576], [3.749, 5.106, 2.898], [9.378, 9.654, 7.06], [2.052, 0.416, 6.429], [0.741, 5.214, 1.866], [9.772, 2.527, 10.192], [10.878, 0.371, 8.947], [7.013, 4.982, 4.208], [8.503, 1.032, 5.799], [5.218, 7.342, 4.342], [3.516, 8.738, 6.196], [4.758, 3.992, 5.295], [10.104, 4.753, 8.263], [5.887, 1.106, 5.58], [9.789, 9.459, 1.143], [0.799, 8.04, 2.023], [7.378, 7.315, 2.764], [9.345, 4.648, 5.473], [7.521, 2.203, 0.562], [9.716, 2.421, 7.636], [5.567, 2.292, 2.79], [9.363, 7.017, 6.934], [2.309, 10.2, 8.842], [7.037, 8.314, 6.048], [2.261, 3.204, 4.949], [3.773, 7.666, 2.117], [8.41, 10.969, 9.74], [6.208, 4.829, 1.344], [3.71, 10.569, 2.231], [1.137, 0.391, 0.366], [1.855, 7.64, 8.509], [9.3, 8.599, 4.565], [5.452, 2.387, 9.771], [7.697, 6.998, 9.52], [8.625, 3.069, 3.437], [3.91, 1.868, 7.545], [10.807, 10.921, 3.717], [5.75, 9.382, 2.578], [1.289, 5.332, 6.365]], "Si": [[8.628, 4.577, 4.036], [10.741, 8.213, 0.756], [7.128, 1.71, 6.35], [9.047, 2.673, 0.688], [6.263, 4.501, 5.599], [9.35, 3.428, 8.875], [9.683, 8.364, 6.171], [10.148, 5.453, 1.637], [6.3, 7.707, 9.915], [4.058, 2.654, 8.991], [1.963, 8.827, 9.6]], "Zr": [[9.156, 0.389, 7.878], [1.686, 1.052, 8.34], [3.067, 4.168, 6.666], [3.661, 3.081, 3.424], [3.772, 8.827, 3.883], [1.992, 7.264, 6.594], [5.693, 6.451, 2.361], [10.932, 3.753, 6.376], [0.36, 8.983, 3.851], [5.276, 7.569, 6.617], [2.895, 1.068, 0.926], [4.17, 0.051, 6.423], [10.247, 0.061, 10.972], [8.193, 5.829, 8.007], [5.559, 0.392, 3.474], [1.544, 1.084, 4.509], [4.695, 9.267, 0.757], [6.263, 0.282, 9.535], [5.738, 3.071, 0.816], [2.251, 6.339, 2.541], [9.222, 1.204, 3.834], [7.162, 8.742, 4.098]]}}, "structure_relaxed_by_dft": {"cubic_cell_side_angstrom": 10.97, "positions_angstrom": {"O": [[7.851, 4.019, 8.985], [10.03, 6.721, 0.609], [0.314, 8.351, 5.847], [4.856, 0.303, 0.181], [7.212, 1.3, 7.908], [3.697, 6.133, 6.542], [10.764, 2.13, 4.967], [2.012, 9.928, 4.188], [5.422, 7.488, 8.601], [6.293, 9.312, 10.285], [2.848, 1.956, 9.852], [9.716, 1.409, 1.508], [7.562, 10.898, 3.545], [1.421, 2.981, 7.563], [5.64, 7.272, 0.393], [3.051, 8.666, 10.75], [3.723, 1.131, 4.486], [9.38, 4.172, 0.916], [7.144, 3.296, 6.18], [3.738, 2.95, 1.207], [0.456, 8.804, 10.349], [2.061, 7.323, 4.212], [5.16, 9.907, 4.9], [2.064, 1.855, 2.679], [9.396, 5.604, 3.015], [6.458, 5.668, 6.694], [5.226, 10.554, 8.044], [3.818, 4.217, 8.583], [3.77, 5.103, 2.922], [9.345, 9.596, 7.054], [2.025, 0.46, 6.437], [0.757, 5.164, 1.865], [9.742, 2.473, 10.136], [10.842, 0.336, 8.898], [6.984, 4.979, 4.173], [8.473, 1.005, 5.778], [5.227, 7.341, 4.357], [3.511, 8.727, 6.199], [4.74, 3.974, 5.292], [10.074, 4.742, 8.237], [5.849, 1.111, 5.584], [9.777, 9.407, 1.165], [0.827, 7.998, 1.99], [7.384, 7.321, 2.77], [9.353, 4.627, 5.398], [7.497, 2.154, 0.527], [9.707, 2.408, 7.582], [5.549, 2.312, 2.825], [9.323, 6.947, 6.89], [2.332, 10.202, 8.811], [7.035, 8.318, 6.063], [2.201, 3.214, 4.959], [3.784, 7.645, 2.121], [8.395, 10.929, 9.719], [6.258, 4.814, 1.356], [3.667, 10.541, 2.251], [1.134, 0.426, 0.316], [1.856, 7.628, 8.49], [9.264, 8.571, 4.547], [5.445, 2.404, 9.765], [7.754, 7.011, 9.562], [8.572, 3.055, 3.372], [3.889, 1.918, 7.534], [10.769, 10.874, 3.692], [5.723, 9.369, 2.589], [1.286, 5.329, 6.365]], "Si": [[8.6, 4.562, 3.979], [10.731, 8.175, 0.735], [7.108, 1.703, 6.336], [9.024, 2.632, 0.666], [6.247, 4.492, 5.573], [9.331, 3.403, 8.828], [9.635, 8.313, 6.152], [10.145, 5.413, 1.592], [6.33, 7.693, 9.924], [4.057, 2.688, 8.987], [1.972, 8.828, 9.567]], "Zr": [[9.128, 0.374, 7.836], [1.666, 1.083, 8.359], [3.064, 4.164, 6.679], [3.634, 3.087, 3.445], [3.741, 8.81, 3.88], [1.978, 7.25, 6.562], [5.712, 6.425, 2.387], [10.92, 3.734, 6.325], [0.328, 8.939, 3.82], [5.268, 7.553, 6.608], [2.882, 1.081, 0.934], [4.142, 0.056, 6.436], [10.221, 0.021, 10.918], [8.149, 5.821, 8.025], [5.515, 0.395, 3.467], [1.528, 1.057, 4.498], [4.687, 9.242, 0.776], [6.271, 0.314, 9.555], [5.739, 3.065, 0.847], [2.262, 6.314, 2.518], [9.195, 1.192, 3.8], [7.139, 8.746, 4.103]]}}, "run_times": ["melt and quench on the learned potential PET-MAD-S 1.6 (with VASP's single points, to correct its pressure), 6 runs (99 to 102 atoms): 6,034 to 7,211 s each on 4 vCPUs (AMD EPYC).", "r²SCAN+rVV10 relaxation in VASP, 6 runs (99 to 102 atoms): 257 to 780 s each on 16 vCPUs (AMD EPYC, Intel Xeon).", "r²SCAN response to a field in VASP, 4 runs (99 to 102 atoms): 1,126 to 2,511 s each on 16 vCPUs (AMD EPYC, Intel Xeon).", "r²SCAN+rVV10 force constants in VASP, 4 runs (99 to 102 atoms): 441 to 670 s each on 16 vCPUs (AMD EPYC, Intel Xeon).", "r²SCAN+rVV10 elastic constants in VASP, 6 runs (99 to 102 atoms): 607 to 1,264 s each on 16 vCPUs (AMD EPYC, Intel Xeon).", "HSE06 levels in VASP, 4 runs (99 to 102 atoms): 183 to 306 s each on 16 vCPUs (AMD EPYC, Intel Xeon).", "r²SCAN optical spectrum in VASP, 4 runs (99 to 102 atoms): 431 to 819 s each on 16 vCPUs (AMD EPYC, Intel Xeon)."]}